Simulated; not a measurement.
{"formula": "Fe10O11F9", "space_group": "P1", "property": "Bader charges", "method": {"name": "r²SCAN+U (U = 2.5 eV on Fe), with Bader's analysis of the density", "program": "our DFT code", "known_error": "In our tests on over 100 crystals, our DFT code's and VASP's mean charges of an element differed by 0.01 e in the median, and by about 0.3 e at most, in perchlorates, where our DFT code's match a calculation with all the electrons."}, "notes": ["Sites are numbered by element in the order of the structure's list, and are given only where an element's atoms differ by 0.05 e or more.", "A Bader charge is not an oxidation state: in a salt it's usually smaller, and in an alloy it also counts how the atoms share the space.", "Our own script averages the atoms' charges, and gives any maximum of the density on a bond between two like atoms of a non-metal or metalloid to those atoms.", "The remaining notes are on the crystal's structure and ground state.", "In our tests on oxides, the gap in r²SCAN with a U missed measured ones by 0.5 eV on average, and was about as often too wide as too narrow.", "r²SCAN+U can choose the wrong magnetic order, or give one to a crystal that really has none."], "values": {"mean_charges_e": {"Fe": 1.99, "O": -1.17, "F": -0.79}, "charges_of_unlike_sites_e": {"Fe1": 1.99, "Fe2": 1.98, "Fe3": 1.98, "Fe4": 2.0, "Fe5": 2.01, "Fe6": 1.97, "Fe7": 1.99, "Fe8": 2.0, "Fe9": 1.99, "Fe10": 2.03, "O1": -1.13, "O2": -1.19, "O3": -1.19, "O4": -1.2, "O5": -1.2, "O6": -1.2, "O7": -1.11, "O8": -1.19, "O9": -1.19, "O10": -1.12, "O11": -1.13}, "mean_basin_volumes_Å3": {"Fe": 7.6, "O": 12.8, "F": 12.2}}, "structure": {"cell": {"a": 4.642, "b": 4.653, "c": 15.126, "alpha": 89.63, "beta": 89.67, "gamma": 88.81}, "sites": [["Fe", "1a", 0, 0, 0], ["Fe", "1a", 0.0057, 0.0061, 0.7986], ["Fe", "1a", 0.4124, 0.5063, 0.8994], ["Fe", "1a", 0.4261, 0.4872, 0.6971], ["Fe", "1a", 0.4251, 0.4839, 0.1018], ["Fe", "1a", 0.4402, 0.4703, 0.3063], ["Fe", "1a", 0.5075, 0.5393, 0.4942], ["Fe", "1a", 0.9292, 0.0511, 0.5988], ["Fe", "1a", 0.9351, 0.0553, 0.1999], ["Fe", "1a", 0.9696, 1.0057, 0.3991], ["O", "1a", 0.1379, 0.1902, 0.3032], ["O", "1a", 0.1431, 0.2011, 0.1006], ["O", "1a", 0.1479, 0.2051, 0.6968], ["O", "1a", 0.1555, 0.1983, 0.8994], ["O", "1a", 0.2672, 0.6971, 0.7968], ["O", "1a", 0.2653, 0.6948, 0.0018], ["O", "1a", 0.2636, 0.7201, 0.4017], ["O", "1a", 0.6308, 0.3211, 0.2014], ["O", "1a", 0.65, 0.344, 0.5978], ["O", "1a", 0.6721, 0.3098, 0.401], ["O", "1a", 0.7848, 0.8389, 0.4968], ["F", "1a", 0.1689, 0.2303, 0.5016], ["F", "1a", 0.2297, 0.7055, 0.2018], ["F", "1a", 0.257, 0.7299, 0.5975], ["F", "1a", 0.6576, 0.2987, 0.7994], ["F", "1a", 0.6551, 0.2956, 0.9991], ["F", "1a", 0.7448, 0.8081, 0.2976], ["F", "1a", 0.7477, 0.8091, 0.1006], ["F", "1a", 0.7526, 0.8174, 0.699], ["F", "1a", 0.7627, 0.7991, 0.8994]], "relaxed_in": "r²SCAN+U (U = 2.5 eV on Fe)", "starting_structure": "a calculated one from the Materials Project"}, "ground_state": {"method": "r²SCAN+U", "program": "our DFT code", "energy_above_hull_meV_per_atom": 38, "magnetic_order": "antiferromagnetic"}, "run_times": {"this_property": ["Our DFT code, r²SCAN+U single point with Bader charges (60 atoms, 56 k-points, spin-polarised): 14 min on 16 vCPUs (Intel Xeon)."]}}